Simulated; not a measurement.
{"formula": "BaSrAg2", "space_group": "Amm2", "property": "surface energy and work function", "of": {"face": "(1 0 0)", "termination": "half a plane of SrAg, with BaAg at 2.43 Å beneath it as cut"}, "method": {"name": "r²SCAN on a slab", "program": "dft", "known_error": "In our r²SCAN tests, work functions were 0.2 eV too low on average and up to 0.7 (37 faces of 16 crystals), and five elements' mean surface energies within 21% of measurement; compounds' are untested."}, "notes": ["The surface stress is rough: in our test on one face of a metal, it went from 0.8 to 1.9 N/m with the mesh and the thickness.", "The cut leaves half of one plane on each side, and a face that ends in a whole plane can have very different values.", "The cut breaks 10.7 Ba–Sr (4.18 to 4.31 Å), 10.7 Sr–Ag (3.44 to 3.70 Å), 7.1 Ba–Ag (3.47 Å) and 3.6 Ag–Ag (2.92 Å) bonds per nm², for the two new faces together.", "The slab is bare and stoichiometric. A learned potential (PET-OMat) chose its cut and starting positions, from which r²SCAN relaxed it. A reconstruction may have been missed, and no other thickness was tried."], "structure": {"cell": {"a": 4.864, "b": 4.571, "c": 12.269}, "sites": [["Ba", "2a", 0, 0, 0], ["Sr", "2b", 0.5, 0, 0.2774], ["Ag", "2a", 0, 0, 0.7111], ["Ag", "2b", 0.5, 0, 0.5787]], "relaxed_in": "r²SCAN", "starting_structure": "a calculated one from the Alexandria database", "slab": {"atoms": 24, "thickness_A": 14.6, "surface_cell": {"a": 4.57, "b": 12.27, "gamma": 90.0}}}, "values": {"surface_energy_J_per_m2": 0.63, "work_function_eV": 2.9, "tensile_surface_stress_averaged_over_directions_N_per_m": 0.1, "outer_atoms_move_out_from_slab_middle_A": {"Sr": -0.08, "Ag": -0.01}}, "ground_state": {"method": "r²SCAN", "program": "dft", "energy_above_hull_meV_per_atom": 8, "magnetic_order": "none"}, "notes_on_the_results": {"notes": ["Another cut of this face gives 0.53 J/m², as the mean of its two sides."]}, "run_times": {"this_property": ["The learned potential PET-OMat, first guess at the structure, which DFT may not use (4 atoms): 27 s on 4 vCPUs (AMD EPYC).", "The learned potential PET-OMat, screening and relaxations of candidate slabs, 3 runs (at most 112 atoms): from 24 s (1 face) to 1.9 min (12 faces) on 16 vCPUs, summing to 2.8 min.", "r²SCAN relaxation in a fixed cell, 5 runs (cell with vacuum, 4 steps): from 27 s (12 atoms, 64 k-points) to 64 s (32 atoms, 24 k-points) on 16 vCPUs, summing to 3.6 min.", "r²SCAN single point, 7 runs: from 28 s (16 atoms, 108 k-points, cell with vacuum) to 1.9 min (32 atoms, 60 k-points, cell with vacuum) on 16 vCPUs, summing to 6.1 min.", "r²SCAN single point, 3 runs (4 atoms): from 65 s (2,016 k-points) to 94 s (1,728 k-points) on 4 vCPUs (Intel Xeon), summing to 4.0 min.", "Together these used 3.6 vCPU-hours.", "These runs were for 5 cuts of its faces together."]}}